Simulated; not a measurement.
{"formula": "NiCr3(SO4)6", "space_group": "R3", "property": "effective masses", "method": {"name": "r²SCAN+U without spin–orbit coupling or phonons, as the bare bands' conductivity masses, averaged over each edge's carriers at 300 K", "program": "The DFT code and BoltzTraP2 26.3.1", "known_error": "Our tests don't cover masses that fail their checks, or that are from a gap under 0.1 eV."}, "notes": ["Carrier masses, by BoltzTraP2 on the DFT code's bands in r²SCAN+U without spin–orbit coupling, whose gap is 0.08 eV. They are averaged over the carriers in all of a band edge's valleys at 300 K, with one relaxation time. Below, k is in the reciprocal axes of the conventional cell. The figures in these notes are only a guide, and aren't given as values.", "These masses can depend strongly on the U, and with the same U two codes differed by a quarter in one of our tests. Real carriers in such a crystal may hop as small polarons, which are left out.", "The remaining notes are on the crystal's structure and ground state.", "In our tests on oxides, the gap in r²SCAN with a U missed measured ones by 0.5 eV on average, and was about as often too wide as too narrow.", "r²SCAN+U can choose the wrong magnetic order, or give one to a crystal that really has none."], "caution": "Some of these results are doubtful; see the notes after them.", "structure": {"cell": {"a": 8.136, "c": 22.059}, "sites": [["Ni", "3a", 0, 0, -0.0006], ["Cr", "3a", 0, 0, 0.2064], ["Cr", "3a", 0, 0, 0.4937], ["Cr", "3a", 0, 0, 0.6995], ["S", "9b", 0.001, 0.7097, 0.0992], ["S", "9b", 0.0504, 0.3777, 0.2673], ["O", "9b", -0.0154, 0.1897, 0.5424], ["O", "9b", 0.0471, 0.8316, 0.442], ["O", "9b", 0.0864, 0.8612, 0.7489], ["O", "9b", 0.0867, 0.853, 0.0521], ["O", "9b", 0.1418, 0.6875, 0.8238], ["O", "9b", 0.1624, 0.4659, 0.9296], ["O", "9b", 0.1872, 0.4281, 0.6138], ["O", "9b", 0.1996, 0.4448, 0.3157]], "relaxed_in": "r²SCAN+U (U = 2.4 eV on Ni and 1 eV on Cr)", "starting_structure": "a calculated one from the Materials Project"}, "values": {"electron_mass_mₑ": null, "hole_mass_mₑ": null}, "ground_state": {"method": "r²SCAN+U", "program": "dft", "energy_above_hull_meV_per_atom": 17, "magnetic_order": "ferrimagnetic", "kind_of_order_is_decided_in_this_method": false}, "notes_on_the_results": {"notes": ["Electrons, whose edge lies at Γ: 11.3 mₑ in the ab plane and 4.14 along c, with a harmonic mean of 7.18. Their density-of-states mass, that of one band with both spins which would hold as many carriers as all their valleys do, is 2.63 mₑ. At the edge's own wavevector, the next band of its spin lies 2.79 eV higher. Among the states within 0.1 eV of the edge, that vertical distance falls to about 2.68 eV. The other spin's edge lies about 2.99 eV higher.", "Holes, whose edge lies at the zone-boundary point k = (0.5, 0, 0.5): 9.98 mₑ in the ab plane and 7.97 along c, with a harmonic mean of 9.21. Their density-of-states mass, that of one band with both spins which would hold as many carriers as all their valleys do, is 8.55 mₑ. At the edge's own wavevector, the next band of its spin lies 0.06 eV lower. Among the states within 0.1 eV of the edge, that vertical distance falls to zero. The other spin's edge lies about 0.29 eV lower.", "With a gap under 0.1 eV the masses are unsure, since a slight error in the levels could close it, or change a light mass greatly.", "The remaining notes are on the crystal's structure and ground state.", "The magnetic order is undecided, since the lowest states are too close to rank with confidence."]}, "run_times": {"this_property": ["r²SCAN+U single point with band energies, 5 runs (34 atoms, 6×6×6 k-mesh, spin-polarised): from 53 s (bands at 15 k-points) to 4.2 min (bands at 320 k-points) on 16 vCPUs (AMD EPYC), summing to 13 min.", "BoltzTraP2, band interpolation and Boltzmann transport (34 atoms, 11 bands, 180 irreducible k-points): 7 s on 4 vCPUs (AMD EPYC).", "Together these used 3.5 vCPU-hours."]}}